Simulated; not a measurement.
{"formula": "C24H30N2O6", "space_group": "P1", "property": "relaxed structure and formation energy", "method": {"name": "r²SCAN+rVV10", "program": "dft", "known_error": "On molecular and organic crystals with hydrogen in our tests, none with a Hubbard U, it put 14 formation energies 0.1 eV per atom below their measured enthalpies, and made volumes 5% too small, on average. Its competing phases and elements may have used any of our builds. Put on one zero, their energies agreed within 0.13 meV per atom in nine of ten, but about one magnetic run in fifty ended in another state."}, "notes": ["The hull is built from a list of measured and predicted phases of these elements, in the same method. Most of those were relaxed by a learned potential and then loosely by DFT, which in a few left the potential's cell as it was.", "The formation energy leaves out zero-point energy, which matters with so much hydrogen, and in our tests those of compounds rich in N–H bonds lay 0.06 to 0.19 eV per atom below their measured enthalpies.", "The cohesive energy is relative to free atoms, and not to free molecules.", "An organic compound can lie far above the hull and still keep, since its bonds change only over high barriers.", "The groups are judged by their atoms' distances, and leave out bonds to metals.", "A label such as C1 counts that element's sites, in the structure's order.", "The formation energy is relative to graphite, H₂ molecules, O₂ molecules and N₂ molecules.", "Our list of phases has no other structure of this formula, so none was compared.", "In a crystal of molecules, the gap in r²SCAN+rVV10 was typically 35 to 45% narrower than by G₀W₀ in our tests."], "caution": "Some of these results are doubtful; see the notes after them.", "structure": {"cell": {"a": 5.743, "b": 8.495, "c": 11.726, "alpha": 81.37, "beta": 81.15, "gamma": 76.84}, "sites": [["C", "1a", 0, 0, 0], ["C", "1a", 0.0543, 0.3146, 0.5109], ["C", "1a", -0.0223, 0.0428, 0.3272], ["C", "1a", 0.0801, 0.763, 0.155], ["C", "1a", 0.0732, 0.0929, 0.8992], ["C", "1a", 0.1509, 0.7589, 0.6784], ["C", "1a", 0.1643, 0.8739, 0.0533], ["C", "1a", 0.1885, 0.9059, 0.2874], ["C", "1a", 0.3357, 0.6057, 0.6497], ["C", "1a", 0.3126, 0.0584, 0.8478], ["C", "1a", 0.3456, 0.8596, 0.385], ["C", "1a", 0.4043, 0.845, 0.0043], ["C", "1a", 0.4162, 0.2563, 0.1153], ["C", "1a", 0.4853, 0.5345, 0.7492], ["C", "1a", 0.4798, 0.9352, 0.9017], ["C", "1a", 0.4996, 0.6421, 0.5354], ["C", "1a", 0.5911, 0.0911, 0.6786], ["C", "1a", 0.6667, 0.4847, 0.5032], ["C", "1a", 0.6852, 0.4555, 0.1838], ["C", "1a", 0.7095, 0.4214, 0.0689], ["C", "1a", 0.8112, 0.5634, 0.2107], ["C", "1a", 0.867, 0.4919, -0.0162], ["C", "1a", 0.9618, 0.6397, 0.1261], ["C", "1a", 0.9886, 0.6006, 0.0121], ["H", "1a", 0.0246, 0.7294, 0.7542], ["H", "1a", 0.0484, 0.8132, 0.6061], ["H", "1a", 0.1056, 0.6574, 0.9451], ["H", "1a", 0.1641, 0.3371, 0.4282], ["H", "1a", 0.0497, 0.1521, 0.3249], ["H", "1a", 0.1673, 0.2843, 0.5806], ["H", "1a", 0.2396, 0.5149, 0.6339], ["H", "1a", 0.2389, 0.8505, 0.6995], ["H", "1a", 0.2643, 0.639, 0.4117], ["H", "1a", 0.2972, 0.9593, 0.2128], ["H", "1a", 0.2772, 0.3515, 0.1532], ["H", "1a", 0.3704, 0.5022, 0.8283], ["H", "1a", 0.3343, 0.1877, 0.0671], ["H", "1a", 0.534, 0.7484, 0.0452], ["H", "1a", 0.5056, 0.1752, 0.1846], ["H", "1a", 0.5818, 0.6233, 0.7677], ["H", "1a", 0.6174, 0.424, 0.7303], ["H", "1a", 0.6044, 0.7302, 0.5461], ["H", "1a", 0.5876, 0.1637, 0.5942], ["H", "1a", 0.6125, 0.9629, 0.6675], ["H", "1a", 0.5681, 0.4015, 0.2521], ["H", "1a", 0.667, 0.9079, 0.8648], ["H", "1a", 0.7425, 0.1053, 0.7199], ["H", "1a", 0.7149, 0.978, 0.436], ["H", "1a", 0.7893, 0.5941, 0.2984], ["H", "1a", 0.8118, 0.024, 0.0362], ["H", "1a", 0.8862, 0.4633, 0.8954], ["H", "1a", 0.846, 0.0683, 0.265], ["H", "1a", 0.9587, 0.2187, 0.5084], ["H", "1a", 0.9451, 0.1902, 0.8577], ["O", "1a", 0.3657, 0.148, 0.7453], ["O", "1a", 0.4444, 0.9626, 0.41], ["O", "1a", 0.601, 0.3877, 0.4561], ["O", "1a", 0.5857, 0.3252, 0.032], ["O", "1a", 0.8855, 0.4653, 0.5345], ["O", "1a", 0.8728, 0.0004, 0.4408], ["N", "1a", 0.0986, 0.7717, 0.2614], ["N", "1a", 0.3609, 0.7086, 0.4397]], "relaxed_in": "r²SCAN+rVV10", "before_relaxation": {"source": "a measured one from the Crystallography Open Database", "space_group": "P1", "cell": {"a": 5.847, "b": 8.981, "c": 11.63, "alpha": 80.46, "beta": 83.92, "gamma": 76.97}, "sites": [["C", "1a", 0, 0, 0], ["C", "1a", 0.0014, 0.326, 0.5174], ["C", "1a", 0.0188, 0.0429, 0.3191], ["C", "1a", 0.0639, 0.7709, 0.1581], ["C", "1a", 0.0735, 0.0873, 0.9005], ["C", "1a", 0.1243, 0.7433, 0.6894], ["C", "1a", 0.1498, 0.8705, 0.0538], ["C", "1a", 0.2004, 0.9018, 0.289], ["C", "1a", 0.2985, 0.5972, 0.6617], ["C", "1a", 0.3038, 0.0428, 0.8495], ["C", "1a", 0.3554, 0.8425, 0.3904], ["C", "1a", 0.3781, 0.8314, 0.0032], ["C", "1a", 0.4294, 0.2649, 0.1414], ["C", "1a", 0.4423, 0.5188, 0.7647], ["C", "1a", 0.4548, 0.916, 0.9029], ["C", "1a", 0.464, 0.633, 0.5525], ["C", "1a", 0.5696, 0.0722, 0.6804], ["C", "1a", 0.6191, 0.4856, 0.5203], ["C", "1a", 0.6827, 0.4721, 0.201], ["C", "1a", 0.7103, 0.4262, 0.0913], ["C", "1a", 0.7982, 0.5825, 0.2215], ["C", "1a", 0.8579, 0.4903, 0.0035], ["C", "1a", 0.9433, 0.6498, 0.1355], ["C", "1a", 0.9695, 0.6016, 0.0265], ["H", "1a", 0.0093, 0.7157, 0.7524], ["H", "1a", 0.0423, 0.7943, 0.6195], ["H", "1a", 0.0667, 0.6462, 0.9661], ["H", "1a", 0.0864, 0.3478, 0.4414], ["H", "1a", 0.0995, 0.1283, 0.3207], ["H", "1a", 0.1142, 0.288, 0.5777], ["H", "1a", 0.2063, 0.5235, 0.644], ["H", "1a", 0.2093, 0.8136, 0.7141], ["H", "1a", 0.2257, 0.6683, 0.4341], ["H", "1a", 0.3, 0.9334, 0.2178], ["H", "1a", 0.3075, 0.3524, 0.1626], ["H", "1a", 0.3368, 0.4891, 0.8316], ["H", "1a", 0.3578, 0.1964, 0.106], ["H", "1a", 0.4837, 0.7437, 0.0391], ["H", "1a", 0.5045, 0.2076, 0.2117], ["H", "1a", 0.53, 0.5903, 0.7856], ["H", "1a", 0.5528, 0.4264, 0.7434], ["H", "1a", 0.5646, 0.7017, 0.5699], ["H", "1a", 0.5714, 0.1335, 0.6024], ["H", "1a", 0.5762, 0.9641, 0.673], ["H", "1a", 0.5851, 0.428, 0.2616], ["H", "1a", 0.6117, 0.887, 0.8705], ["H", "1a", 0.7061, 0.0787, 0.7199], ["H", "1a", 0.7767, 0.9773, 0.4181], ["H", "1a", 0.7778, 0.6135, 0.2968], ["H", "1a", 0.8434, 0.0289, 0.0328], ["H", "1a", 0.8813, 0.4576, 0.9287], ["H", "1a", 0.9065, 0.0767, 0.2572], ["H", "1a", 0.9111, 0.2473, 0.5142], ["H", "1a", 0.9698, 0.1771, 0.8662], ["O", "1a", 0.357, 0.1311, 0.7474], ["O", "1a", 0.4911, 0.9194, 0.4116], ["O", "1a", 0.5462, 0.3947, 0.4769], ["O", "1a", 0.6023, 0.3208, 0.0597], ["O", "1a", 0.841, 0.4674, 0.5457], ["O", "1a", 0.8926, 0.014, 0.4281], ["N", "1a", 0.0853, 0.7832, 0.2652], ["N", "1a", 0.3292, 0.7093, 0.4526]]}}, "values": {"formation_energy_eV_per_atom": -0.234, "energy_above_hull_meV_per_atom": 188, "cohesive_energy_eV_per_atom": 4.78, "band_gap_eV": 3.22, "gap_is_direct": true, "least_direct_gap_eV": 3.22, "density_g_per_cm3": 1.34, "volume_Å3_per_atom": 8.81, "magnetic_order": "none", "covalent_groups_of_non_metals_per_formula_unit": {"C24H30N2O6": 1}, "dimensions_of_bonding": 0, "is_polar": true, "nearest_neighbours_Å": {"H–O": 0.98, "H–N": 1.01, "C–H": 1.08, "C–O": 1.21, "C–N": 1.28, "C–C": 1.38}, "neighbours": {"C1, C5, C12, C15, C19, C21, C22 and C24": "1 H at 1.08 Å and 2 C at 1.38 to 1.40 Å (C–C–C 119 to 122°)", "C2, C13 and C17": "3 H at 1.09 Å and 1 O at 1.43 to 1.45 Å", "C3": "2 H at 1.09 Å (108° apart), 1 O at 1.40 Å and 1 C at 1.54 Å (O–C–C 111°)", "C4": "1 N at 1.28 Å and 2 C at 1.47 and 1.49 Å", "C6 and C14": "3 H at 1.09 Å and 1 C at 1.53 Å", "C7 and C23": "3 C at 1.39 to 1.49 Å", "C8 and C16": "1 H at 1.09 to 1.10 Å, 1 N at 1.44 to 1.45 Å and 2 C at 1.52 to 1.55 Å", "C9": "1 H at 1.10 Å and 3 C (2 at 1.53 and 1 at 1.55 Å)", "C10 and C20": "1 O at 1.35 Å and 2 C at 1.40 Å", "C11": "1 O at 1.24 Å, 1 N at 1.33 Å (O–C–N 125°) and 1 C at 1.52 Å", "C18": "2 O at 1.21 and 1.33 Å (125° apart) and 1 C at 1.52 Å", "H1, H2, H3, H4, H5, H6, H7, H8, H10, H11, H12, H13, H14, H15, H16, H17, H18, H19, H20, H21, H22, H23, H25, H26, H27, H28, H29 and H30": "1 C at 1.08 to 1.10 Å", "H9": "1 N at 1.01 Å, facing 1 O at 2.97 Å (N–H···O 132°, beyond van der Waals contact), with 1 N to the side at 2.17 Å (N–H···N 109°)", "H24": "1 O at 0.98 Å, facing 1 O at 1.67 Å (O–H···O 171°)", "O1, O4 and O5": "2 C at 1.33 to 1.45 Å (116 to 118° apart)", "O2 and O3": "1 C at 1.21 to 1.24 Å", "O6": "1 H at 0.98 Å and 1 C at 1.40 Å", "N1": "2 C at 1.28 and 1.44 Å (118° apart)", "N2": "1 H at 1.01 Å and 2 C at 1.33 and 1.45 Å (C–N–C 125°)"}, "lowest_mixture_of_other_formulas": [{"formula": "C", "share_of_atoms": 0.339}, {"formula": "CH4", "space_group": "I-43m", "share_of_atoms": 0.242, "formation_energy_eV_per_atom": -0.258, "structure_is_from": "the Materials Project"}, {"formula": "NH3·H2O", "space_group": "Pbca", "share_of_atoms": 0.226, "formation_energy_eV_per_atom": -0.675}, {"formula": "H2O", "space_group": "R-3", "share_of_atoms": 0.194, "formation_energy_eV_per_atom": -1.067, "structure_is_from": "the Materials Project"}], "energy_above_that_mixture_meV_per_atom": 188}, "measured": ["Measured at 150 K: a = 5.847 Å, b = 8.981 Å, c = 11.630 Å, α = 80.46°, β = 83.92° and γ = 76.97° (Keyari et al., Acta Crystallographica E, 2011; COD 2228646). The relaxed volume is 6.6% smaller. In the measured cell, the relaxed fractional coordinates put the farthest atom 0.51 Å from its measured place."], "notes_on_the_results": {"notes": ["DFT reaches this structure both by itself and after a learned potential has taken the relaxation's first steps. No distortion of lower symmetry was looked for, except any that an order of spins or orbitals brings, so the crystal may be unstable against one.", "The crystal's relaxation moved far from the starting structure.", "Its volume ends 7% smaller than in the measured structure from which it began. The calculation leaves out thermal and zero-point expansion.", "The strongest bonds, judged by their lengths, form separate C₂₄H₃₀O₆N₂ groups, and the shortest contact between those is H–O at 1.67 Å. Between atoms other than H it is O–O at 2.64 Å.", "No moments survive from a start with parallel spins.", "The band gap is direct, at the zone-boundary point k = (0.5, 0, 0). The conduction bands are as low at the zone-boundary point k = (0.5, 0, 0.5), to within 0.01 eV. Here k is in the reciprocal axes of the conventional cell."]}, "run_times": {"relaxation_and_ground_state": ["The learned potential PET-MAD, first guess at the structure, which DFT may not use (62 atoms): 75 s on 4 vCPUs (AMD EPYC).", "r²SCAN+rVV10 single point, 2 runs (62 atoms, 24 k-points, spin-polarised): 25 to 26 s each on 16 vCPUs (AMD EPYC).", "r²SCAN+rVV10 relaxation, 4 runs (62 atoms): from 21 s (24 k-points, 2 steps) to 74 s (24 k-points, 16 steps) on 16 vCPUs (AMD EPYC), summing to 2.6 min.", "r²SCAN+rVV10 single point with band energies, 3 runs (62 atoms, 24 k-points): from 20 s (bands at 15 k-points) to 49 s (bands at 111 k-points) on 16 vCPUs (AMD EPYC), summing to 99 s.", "Together these used 86 vCPU-minutes."]}}